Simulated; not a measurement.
{"formula": "MoO3", "space_group": "P2_1/c", "property": "pair of antisites", "of": {"defect": "Mo and O on each other's sites", "charge": 0}, "method": {"name": "r²SCAN supercell, relaxed in a fixed cell", "program": "dft", "known_error": "It wasn't checked against measurement; in seven tests a larger cell changed it by up to 0.34 eV, and may change it by more where the two atoms aren't neighbours or leave their sites."}, "notes": ["Those differ slightly, which adds to the error of any difference between the runs, and can by itself fail a check.", "Only the neutral defect was calculated, though in a crystal with a gap a charged one may cost less.", "An element's sites are numbered in the order in which the structure lists them.", "The remaining notes are on the crystal's structure and ground state.", "The gap in r²SCAN is typically 20 to 30% too narrow, by our tests."], "structure": {"cell": {"a": 7.192, "b": 7.62, "c": 10.526, "beta": 131.97}, "sites": [["Mo", "4e", 0.0389, 0.0436, 0.2871], ["Mo", "4e", 0.4589, 0.5349, 0.7083], ["O", "4e", 0.0221, 0.239, 0.7294], ["O", "4e", 0.2073, 0.0139, 0.9976], ["O", "4e", 0.2136, 0.0538, 0.5039], ["O", "4e", 0.284, 0.5351, 0.2835], ["O", "4e", 0.2864, 0.5357, 0.7883], ["O", "4e", 0.4894, 0.739, 0.2071]], "relaxed_in": "r²SCAN", "starting_structure": "a calculated one from the Materials Project"}, "values": {"energy_to_exchange_two_nearby_atoms_eV": null}, "ground_state": {"method": "r²SCAN", "program": "dft", "energy_above_hull_meV_per_atom": 0, "magnetic_order": "none"}, "notes_on_the_results": {"notes": ["Its energy isn't settled. Of the 7 atoms over 5.0 Å away, it moves 3 by more than the 0.5 Å that is allowed. The largest such move is O's 0.85 Å, so the supercell may be too small for it, or the crystal unstable. A pair that lies 0.35 eV above the cheapest fails a check. Of the 12 atoms over 5.0 Å away, it moves 2 by more than the 0.5 Å that is allowed. The largest such move is Mo's 0.57 Å, so the supercell may be too small for it, or the crystal unstable. With both atoms back on their own sites, the supercell doesn't return to the crystal's state, but stays 0.30 eV above it. In a supercell of 64 atoms that repeats every 10.5 Å, the calculation gave 5.84 eV for the exchange of Mo1–O5 (3.81 Å). Relaxed again without the swap, the supercell stays 0.08 eV above the undistorted crystal, so the swap is set against the undistorted one, with only 0.05 eV taken off for that. A lone swap's energy in this crystal may be very different, so nothing here counts as a value."]}, "run_times": {"this_property": ["The learned potential PET-OMat, relaxations of a supercell with an antisite pair, 2 runs (64 atoms): 3.1 min (18 defect positions) and 4.1 min (26 defect positions) on 16 vCPUs (AMD EPYC).", "r²SCAN relaxation in a fixed cell, 57 runs (64 atoms, 8 k-points): from 34 s (9 steps) to 4.0 min (55 steps) on 16 vCPUs, summing to 86 min.", "r²SCAN single point, 81 runs: from 7 s (32 atoms, 54 k-points) to 55 s (64 atoms, 8 k-points, spin-polarised) on 16 vCPUs, summing to 44 min.", "r²SCAN single point (32 atoms, 16 k-points): 21 s on 4 vCPUs (Intel Xeon Platinum 8259CL).", "r²SCAN single point, 6 runs (64 atoms, 8 k-points, spin-polarised): 59 to 88 s each on 16 vCPUs (AMD EPYC), summing to 7.3 min.", "Together these used 39 vCPU-hours.", "Its runs, timed or not, include those on the perfect crystal."]}}